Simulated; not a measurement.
{"formula": "C4H7Al3FN2O12P3", "space_group": "P-1", "property": "orbital make-up of the electronic states", "method": {"name": "r²SCAN+rVV10, with Löwdin's projections of the states", "program": "our DFT code", "known_error": "In our tests on 61 crystals, our DFT code and VASP agreed within 0.05 eV on a centre and 1 point on a share nine times in ten, but another choice of orbitals often changes a share by 10 to 60% of itself, and typically moves a centre by 0.1 eV, or by 0.3 for an early metal's d and 0.7 for a metal's p."}, "notes": ["Our DFT code projects the states on free atoms' orbitals, made orthogonal by Löwdin's method, and our own script averages over energy, so counts and shares are approximate.", "A shell's centre is the mean energy of the middle 80% of its filled states, over all its element's atoms, and its marks are the means around their 10% and 90% points. Its count includes its share of the bonds, so a formally empty shell has one too.", "What a shell has below the lowest energy that is counted, as in the 2s bands of N, O and F, is left out, so its count can be short.", "Energies are from the valence-band top, and states are counted down to −12 eV. A shell may have gaps between its marks, so its centre is a mean and needn't be a level. Weight in a distant band can pull a mark far out, and the centre too.", "The shares of the highest filled and the lowest empty state are means over any states that are degenerate with them. Those within 0.3 eV can differ, since a flatter band nearby can outweigh that state.", "The rest of the states lies in shells that aren't named, such as most elements' outer s, or in no orbital, as between the atoms.", "The remaining notes are on the crystal's structure and ground state.", "The gap in r²SCAN+rVV10 is typically 20 to 30% too narrow, by our tests."], "structure": {"cell": {"a": 9.107, "b": 9.139, "c": 9.237, "alpha": 86.78, "beta": 76.8, "gamma": 89.73}, "sites": [["Al", "2i", 0.1093, 0.3816, 0.156], ["Al", "2i", 0.1293, 0.1525, 0.5763], ["Al", "2i", 0.3652, 0.5637, 0.5839], ["C", "2i", 0.2697, 0.8508, 0.0104], ["C", "2i", 0.2915, 0.9209, 0.1303], ["C", "2i", 0.4854, 0.7761, 0.0575], ["C", "2i", 0.4966, 0.9193, 0.2751], ["P", "2i", 0.1227, 0.8164, 0.5971], ["P", "2i", 0.1256, 0.382, 0.8229], ["P", "2i", 0.3323, 0.3503, 0.3523], ["O", "2i", 0.0121, 0.7454, 0.7329], ["O", "2i", 0.0357, 0.5579, 0.1573], ["O", "2i", 0.0483, 0.8265, 0.4631], ["O", "2i", 0.1424, 0.2502, 0.7271], ["O", "2i", 0.1543, 0.9724, 0.6364], ["O", "2i", 0.1482, 0.3223, 0.9754], ["O", "2i", 0.24, 0.502, 0.7611], ["O", "2i", 0.2651, 0.4633, 0.4626], ["O", "2i", 0.2691, 0.7352, 0.5596], ["O", "2i", 0.2709, 0.1961, 0.4172], ["O", "2i", 0.2827, 0.3789, 0.204], ["O", "2i", 0.4951, 0.6527, 0.6886], ["N", "2i", 0.3916, 0.7613, 0.9676], ["N", "2i", 0.427, 0.8728, 0.1572], ["H", "2i", 0.1795, 0.8571, 0.9526], ["H", "2i", 0.2239, 0.9992, 0.1988], ["H", "2i", 0.4165, 0.703, 0.872], ["H", "2i", 0.3864, 0.1151, 0.7501], ["H", "2i", 0.4374, 0.8677, 0.3814], ["H", "2i", 0.49, 1.0379, 0.279], ["H", "2i", 0.4081, 0.2785, 0.95], ["F", "2i", 0.4842, 0.3952, 0.5867]], "relaxed_in": "r²SCAN+rVV10", "starting_structure": "a measured one from the Crystallography Open Database"}, "values": {"filled_shells": {"Al 3p": {"electrons_per_atom": 0.7, "centre_eV": -4.86, "lower_mark_eV": -7.9, "upper_mark_eV": -2.0}, "C 2p": {"electrons_per_atom": 2.8, "centre_eV": -4.61, "lower_mark_eV": -8.9, "upper_mark_eV": -0.3}, "P 3p": {"electrons_per_atom": 1.1, "centre_eV": -5.43, "lower_mark_eV": -6.9, "upper_mark_eV": -2.7}, "O 2p": {"electrons_per_atom": 5.1, "centre_eV": -3.01, "lower_mark_eV": -6.9, "upper_mark_eV": -0.7}, "N 2p": {"electrons_per_atom": 3.2, "centre_eV": -5.54, "lower_mark_eV": -10.0, "upper_mark_eV": -1.4}, "H 1s": {"electrons_per_atom": 0.6, "centre_eV": -5.73, "lower_mark_eV": -9.4, "upper_mark_eV": -3.1}, "F 2p": {"electrons_per_atom": 5.7, "centre_eV": -3.41, "lower_mark_eV": -5.2, "upper_mark_eV": -1.5}}, "shares_within_0.3_eV_of_the_valence_band_top_percent": {"C 2p": 52, "O 2p": 43, "N 2p": 3, "F 2p": 1, "the rest": 1}, "shares_within_0.3_eV_of_the_conduction_band_bottom_percent": {"C 2p": 54, "N 2p": 36, "H 1s": 2, "Al 3p": 1, "the rest": 6}, "shares_of_the_highest_filled_state_percent": {"C 2p": 91, "N 2p": 5, "O 2p": 3}, "shares_of_the_lowest_empty_state_percent": {"C 2p": 54, "N 2p": 35, "H 1s": 2, "Al 3p": 1, "the rest": 7}}, "ground_state": {"method": "r²SCAN+rVV10", "program": "our DFT code", "energy_above_hull_meV_per_atom": 90, "magnetic_order": "none"}, "run_times": {"this_property": ["Our DFT code, r²SCAN+rVV10 single point with density of states (64 atoms, 3×3×3 k-mesh, 294-point k-mesh for the density of states): 3.5 min on 16 vCPUs (AMD EPYC)."]}}